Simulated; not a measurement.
{"formula": "Cr2B", "space_group": "Fddd", "property": "surface energy and work function", "of": {"face": "(1 1 1)", "termination": "Cr, with 2 Cr at 0.59 Å beneath it as cut"}, "method": {"name": "r²SCAN on a slab", "program": "dft", "known_error": "In our r²SCAN tests on four faces of Fe and Ni, work functions were 0.25 to 1.0 eV too low, and Fe's mean surface energy matched measurement; other magnets' are untested."}, "notes": ["The slab was started in the crystal's magnetic order, and no other was tried at the face.", "The surface stress is rough: in our test on one face of a metal, it went from 0.8 to 1.9 N/m with the mesh and the thickness.", "The moments are sizes, for each element's outermost atoms, however deep those lie. Each is within a sphere whose radius is about 0.4 of its atom's shortest bond, so a change in that bond at the face changes the value by that alone.", "The cut breaks 59.7 Cr–Cr (2.43 to 2.76 Å), 25.1 Cr–B (2.17 to 2.21 Å) and 3.1 B–B (2.12 Å) bonds per nm², for the two new faces together.", "The slab is bare and stoichiometric. A learned potential (PET-OMat) chose its cut and starting positions, from which r²SCAN relaxed it. A reconstruction may have been missed, and no other thickness was tried.", "The remaining notes are on the crystal's structure and ground state.", "r²SCAN puts the magnetic metals Cr, Fe and Co too low in energy beside many of their compounds, so one that has been made can seem unstable, most of all where that element is among its competing phases.", "r²SCAN can give a metal moments that are too large, or that the real one lacks, and can choose the wrong order."], "caution": "The crystal's structure or ground state is in some doubt; see the notes after the results.", "structure": {"origin_choice": 2, "cell": {"a": 4.228, "b": 7.338, "c": 14.582}, "sites": [["Cr", "16f", 0.125, 0.2908, 0.125], ["Cr", "16g", 0.125, 0.125, 0.5412], ["B", "16g", 0.125, 0.125, 0.2505]], "relaxed_in": "r²SCAN", "starting_structure": "a calculated one from the Materials Project", "slab": {"atoms": 36, "thickness_A": 10.7, "surface_cell": {"a": 4.23, "b": 7.59, "gamma": 82.0}}}, "values": {"surface_energy_J_per_m2": 3.33, "work_function_eV": 3.81, "tensile_surface_stress_averaged_over_directions_N_per_m": -1.2, "outer_atoms_move_out_from_slab_middle_A": {"Cr": 0.05}, "moment_within_spheres_of_topmost_atoms_μB": {"Cr": 3.01}, "their_moment_within_spheres_in_the_crystal_μB": {"Cr": 0.71}}, "measured": ["Measured on Cr2B (Fddd): work function 2.46 eV (extrapolated to 0 K from linear high-temperature dependence)."], "ground_state": {"method": "r²SCAN", "program": "dft", "energy_above_hull_meV_per_atom": 58, "magnetic_order": "antiferromagnetic"}, "notes_on_the_results": {"notes": ["The remaining notes are on the crystal's structure and ground state.", "In its magnetic order, a distortion shifts atoms by up to 0.02 Å, which is averaged out in the structure that is given."]}, "run_times": {"this_property": ["The learned potential PET-OMat, first guess at the structure, which DFT may not use (12 atoms): 9 s on 4 vCPUs (Intel Xeon).", "The learned potential PET-OMat, screening and relaxations of candidate slabs, 5 runs: from 42 s (at most 135 atoms, 1 face) to 5.1 min (at most 96 atoms, 13 faces) on 16 vCPUs, summing to 9.0 min.", "r²SCAN relaxation in a fixed cell, 3 runs (spin-polarised, cell with vacuum): from 19 min (36 atoms, 45 k-points, 5 steps) to 32 min (36 atoms, 45 k-points, 14 steps) on 16 vCPUs, summing to 70 min.", "r²SCAN single point, 6 runs (spin-polarised): from 5.7 min (12 atoms, 1,521 k-points) to 18 min (12 atoms, 1,872 k-points) on 16 vCPUs, summing to 61 min.", "Together these used 37 vCPU-hours.", "These runs were for 3 cuts of its faces together."]}}